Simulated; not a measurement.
{"formula": "CaRu3B2", "space_group": "P6/mmm", "property": "magnetic ordering temperature, exchange couplings and magnons", "method": {"name": "r²SCAN linear response, with a classical Monte Carlo", "program": "The DFT code and UppASD 6.0.2"}, "notes": ["The spins are turned slightly, with all the electrons free to relax, and the energy is mapped on E = −Σ J e·e over pairs of unit vectors, so a positive J favours parallel spins.", "The model leaves out anisotropy, which can hold a collinear order against a small gain.", "The Curie–Weiss temperature is much rougher than an ordering temperature, and can have the wrong sign where couplings compete.", "A coupling's neighbours are the number of such pairs that an atom of its first site has, on average."], "caution": "Some of these results are doubtful; see the notes after them.", "structure": {"cell": {"a": 5.583, "c": 2.929}, "sites": [["Ca", "1a", 0, 0, 0], ["Ru", "3g", 0.5, 0, 0.5], ["B", "2c", "1/3", "2/3", 0]], "relaxed_in": "r²SCAN", "starting_structure": "a calculated one, made by putting other elements into a structure from the Materials Project or the Crystallography Open Database and relaxing it with the learned potential PET-OMat"}, "values": {"curie_temperature_K": null, "mean_field_temperature_K": null, "curie_weiss_temperature_K": 213, "model_keeps_the_order": false, "magnon_bandwidth_meV": null, "mean_spins_with_what_they_induce_μB": {"Ru": 0.56}, "chief_couplings": [{"pair": "Ru–Ru", "distance_Å": 2.79, "neighbours": 4, "J_meV": 6.8}, {"pair": "Ru–Ru", "distance_Å": 2.93, "neighbours": 2, "J_meV": 22.0}, {"pair": "Ru–Ru", "distance_Å": 4.05, "neighbours": 8, "J_meV": -2.3}, {"pair": "Ru–Ru", "distance_Å": 4.83, "neighbours": 4, "J_meV": 1.3}, {"pair": "Ru–Ru", "distance_Å": 5.65, "neighbours": 8, "J_meV": -0.38}, {"pair": "Ru–Ru", "distance_Å": 5.86, "neighbours": 2, "J_meV": 3.3}]}, "ground_state": {"method": "r²SCAN", "program": "dft", "energy_above_hull_meV_per_atom": 59, "magnetic_order": "ferromagnetic", "kind_of_order_is_decided_in_this_method": false}, "notes_on_the_results": {"notes": ["In this calculation it is a metal.", "All of one atom's couplings add up to: Ru +55.0 meV. The model fades them out between 12 and 24 Å, and each sum is of the faded ones, though the chief couplings are given whole.", "Cooled in UppASD, the model ends in a spiral or canted state, 0.80 meV per spin below this order. That gain is 2.8% of the cooled state's energy. In that state the Ru–Ru pairs at 2.79 Å that are parallel in this order have a mean cosine of +0.07, and the Ru–Ru pairs at 4.05 Å that are parallel in this order have a mean cosine of +0.07.", "In a classical Monte Carlo (UppASD) the cooled state orders at 88 K, against 220 K in mean field. Since that state isn't the collinear order that was calculated, neither of its temperatures is given as a value. Couplings from small turns may not hold so far from the calculated order, so they suggest only that turning some spins would lower it. Moments this small change their size as they turn, which the model leaves out, so the temperatures may be wrong by a factor of two or more.", "The response is on a k-mesh of 1,377 points, with a smearing of 0.1 eV.", "A metal's distant couplings converge slowly. In our test on 142 metals of up to 16 atoms, by the force theorem, a k-mesh 1.5 times as fine, with the couplings faded out by 36 Å, changed the mean-field temperature by a median 1%. It changed those stiffnesses and magnon speeds that we would give as values by a median 3%, and one in ten by over 14%, and it reversed the order's stability against small turns in 9 of the metals.", "The remaining notes are on the crystal's structure and ground state.", "The magnetic order is undecided, since the lowest states are too close to rank with confidence. DFT often gives a metal weak moments that the real one lacks, so this one's may not be real.", "The ground state leaves out spin–orbit coupling, which is strong on Ru, and can change or remove the moments, and with them the order and any gap."]}, "run_times": {"this_property": ["r²SCAN single point (6 atoms, 225 k-points, spin-polarised, light settings): 6 s on 4 vCPUs (AMD EPYC).", "r²SCAN single point with exchange couplings (6 atoms, 1,377 k-points, spin-polarised): 15 min on 4 vCPUs (Intel Xeon).", "UppASD, classical Heisenberg Monte Carlo temperature scan with the model's ground state (3 spins and 3,252 couplings per cell, supercells of some thousands of spins): 11 min on 4 vCPUs (Intel Xeon).", "Together these used 1.7 vCPU-hours."]}}